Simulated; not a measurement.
{"formula": "GdOF", "space_group": "R-3m", "property": "band gap and magnetic moments under pressure", "method": {"name": "r²SCAN, from cells of slightly less and more volume with the shape and atoms relaxed, at 0 K", "program": "dft", "known_error": "In our tests of r²SCAN on nine mostly stiff crystals without moments, the gap's dE/d ln V was on average 1.0 eV from the measured one and its dE/dP 7 meV per GPa, though a soft crystal's error per GPa can be many times that, and those tests say nothing of a magnet's slopes."}, "notes": ["The remaining notes are on the crystal's structure and ground state.", "The gap in r²SCAN is typically 20 to 30% too narrow, by our tests.", "r²SCAN can choose the wrong magnetic order, or give one to a crystal that really has none."], "structure": {"cell": {"a": 3.861, "c": 19.27}, "sites": [["Gd", "6c", 0, 0, 0.2415], ["O", "6c", 0, 0, 0.1218], ["F", "6c", 0, 0, 0.3699]], "relaxed_in": "r²SCAN", "starting_structure": "a calculated one from the Materials Project"}, "values": {"gap_slope_with_pressure_meV_per_GPa": 19.1, "gap_slope_with_log_volume_eV": -2.68, "least_direct_gap_slope_with_log_volume_eV": -2.68, "log_moment_slope_with_log_volume": 0.02, "hydrostatic_bulk_modulus_GPa": 140}, "ground_state": {"method": "r²SCAN", "program": "dft", "energy_above_hull_meV_per_atom": 0, "band_gap_eV": 4.88, "magnetic_order": "antiferromagnetic"}, "notes_on_the_results": {"notes": ["With 2% less and more volume (steps of 0.02 in ln V), and the shape and atoms relaxed, in the same magnetic order, the pressure changes by +2.95 and −2.67 GPa, which is a bulk modulus of 140 GPa. Each 1% of volume changes a by 0.31% and c by 0.39%.", "The r²SCAN gap changes by +51 meV when squeezed and by −56 meV when stretched, so dE/d ln V is −2.68 eV and dE/dP is 19.1 meV per GPa.", "The gap stays direct, so the least direct gap has nearly the same slope.", "The integral of the spin density's size, which is 2.35 μB per atom, changes by −0.04% when squeezed and by +0.04% when stretched, so d ln m/d ln V is 0.02."]}, "run_times": {"this_property": ["r²SCAN relaxation in a fixed cell, 5 runs (6 atoms, 500 k-points, spin-polarised): from 11 s (4 steps) to 16 s (5 steps) on 16 vCPUs (AMD EPYC), summing to 71 s.", "r²SCAN single point with band energies, 3 runs (6 atoms, 500 k-points, bands at 37 k-points, spin-polarised): 16 to 17 s each on 4 vCPUs (AMD EPYC), summing to 50 s.", "Together these used 22 vCPU-minutes."]}}